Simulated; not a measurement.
{"formula": "Si", "space_group": "Fd-3m", "property": "the gap and the moments in a hybrid functional", "method": {"name": "a hybrid functional, starting from the crystal as relaxed in r²SCAN", "program": "dft", "settings": {"hybrid": "B3LYP"}, "run_in": "B3LYP", "as_run": ["The DFT code calculated the crystal as relaxed in r²SCAN, with no atom moved, in B3LYP, which has 20% exact exchange at every range, with parameters fitted to molecules."], "in_general": "Bands and any moments are made self-consistent in the hybrid from the ground state's magnetic order, with atoms held and without spin–orbit coupling. The less a crystal screens, the more exact exchange it needs. In our tests against 125 nonmagnetic solids' measured gaps, HSE06 was mostly nearer where PBE0 gave under 5 eV, which averaged 0.5 too wide. PBE0 was nearer above. Beyond 6.5 eV both fell short. The DFT code gives the levels and the moments, and our own scripts find the band edges among them."}, "notes": ["The DFT code calculated the crystal as relaxed in r²SCAN, with no atom moved, in B3LYP, which has 20% exact exchange at every range, with parameters fitted to molecules."], "structure": {"origin_choice": 2, "cell": {"a": 5.444}, "sites": [["Si", "8a", 0.125, 0.125, 0.125]], "relaxed_in": "r²SCAN", "starting_structure": "a measured one from the Crystallography Open Database"}, "values": {"band_gap_by_B3LYP_in_eV": 1.78}, "notes_on_the_results": {"notes": ["Band gap (B3LYP): 1.78 eV, indirect, from Γ to a point near k = (0.86, 0, 0). The least direct gap is 3.83 eV, at Γ. r²SCAN's own gap is 0.77 eV, and its least direct gap is 2.74 eV. Here k is in the reciprocal axes of the conventional cell."]}, "run_times": {"this_calculation": ["B3LYP single point (2 atoms, 7×7×7 k-mesh): 7 s on 16 vCPUs (Intel Xeon).", "B3LYP single point with band energies (2 atoms, 7×7×7 k-mesh, bands at 3 k-points): 6 s on 16 vCPUs (AMD EPYC).", "Together these used 3.5 vCPU-minutes."]}}